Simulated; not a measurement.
{"material": "amorphous Ti₆₅Nb₃₅ oxide", "family": "optical oxide films and glasses", "design": {"base": "Nb", "second": "Ti", "second_percent": 65, "third": null, "third_percent": 0, "fourth": null, "fourth_percent": 0}, "nominal_atomic_percent": {"Nb": 11.02, "O": 68.5, "Ti": 20.47}, "method": "One cell of this glass, which learned potentials quenched from the melt and DFT then relaxed. One cell's values scatter about the glass's. Springs kept the hot anions from pairing. So fast a quench leaves more disorder than a real glass has, and the composition may really crystallise or unmix. VASP then calculated the cells in r²SCAN+rVV10 at one k-point, without spin. A cell counts as relaxed if no force is over 0.15 eV/Å. A learned potential proposes how the ions follow a strain or a field, and directions in which it slides are pinned. That can leave one cell's modulus a fifth too high. The moduli are Voigt's averages, an upper bound. Neighbours are counted within 1.32 times the cation's usual distance to its three nearest anions, and their means are over the cations. The mean bond length averages each kind of bond's median. The formation energy is from the elements' crystals and molecules, whose runs had their own cutoff and k-meshes, with no correction. The electrons' responses are plain r²SCAN's. The spectrum is of independent electrons on a finer mesh, with the empty bands raised by HSE06's shift. Tauc's line is fitted where α is 30,000 to 200,000 per cm, and no gap is given where it ends well below the cells' lowest transitions. The index is at 633 nm, from ε∞ in a finite field, with that spectrum's dispersion.", "check_against_measurements": {"summary": "Against measurements on dense films and bulk glasses of oxides and oxynitrides, this method's mean error, and its root-mean-square error in a change, were: density 1% low and 5% (45 cases); Young's modulus 18% low and 21% (29 cases); index 1% high and 3% (34 cases); dielectric constant κ 3% low and 37% (76 cases); Tauc gap 13% low and 23% (31 cases, and 1 with no value). Over amorphous materials of all sorts, they were 1% high and 2% for 50 bond lengths, and 1% high and 13% for 53 coordination numbers. No formation energy or thermal conductivity was compared.", "properties": {"density": {"bar": "met", "least_change_taken_as_resolved": "12%"}, "Young's modulus": {"bar": "missed, with an error in a change of 21% (23% among films), against a bar of 11% and 64% for predicting no change", "least_change_taken_as_resolved": "26%"}, "refractive index": {"bar": "missed, with an error in a change of 4.1% among films, against a bar of 3.5% and 19% for predicting no change", "least_change_taken_as_resolved": "7%"}, "dielectric constant κ": {"bar": "missed, with an error in a change of 37% (45% among films), against a bar of 15% and 90% for predicting no change", "least_change_taken_as_resolved": "57%"}, "Tauc gap": {"bar": "missed, with an error in a change of 23%, against a bar of 9% and 39% for predicting no change", "least_change_taken_as_resolved": "26%"}, "mean bond length": {"bar": "missed, with an error in a change of 2.7% among films, against a bar of 2% and 22% for predicting no change", "least_change_taken_as_resolved": "4%"}, "mean coordination number": {"bar": "missed, with an error in a change of 13% (15% among films), against a bar of 10% and 69% for predicting no change", "least_change_taken_as_resolved": "17%"}}}, "atoms_in_the_cell": {"Nb": 10, "O": 67, "Ti": 21}, "density_g_per_cm3": 3.966, "youngs_modulus_gpa": 93.865, "mean_coordination": 5.677, "mean_bond_length_angstrom": 1.929, "formation_energy_ev_per_atom": -3.129, "bulk_modulus_gpa": 76.058, "shear_modulus_gpa": 36.261, "failures": [], "structure_from_the_learned_potential": {"cubic_cell_side_angstrom": 10.787, "positions_angstrom": {"Nb": [[4.465, 6.061, 3.431], [5.077, 3.083, 4.968], [1.71, 5.53, 4.135], [6.682, 7.316, 9.694], [10.356, 3.008, 0.137], [8.954, 7.206, 6.705], [4.506, 9.2, 0.954], [4.716, 4.394, 8.427], [7.351, 9.678, 5.611], [1.662, 10.704, 0.221]], "O": [[10.255, 3.227, 1.964], [2.652, 5.644, 2.336], [8.343, 7.464, 0.084], [5.264, 7.012, 4.906], [8.944, 9.152, 7.225], [3.445, 0.534, 0.486], [6.916, 7.943, 6.646], [8.329, 6.393, 2.917], [5.068, 5.323, 1.772], [9.681, 4.936, 10.531], [10.021, 5.555, 6.843], [7.043, 0.828, 9.363], [8.642, 2.355, 10.701], [5.185, 4.654, 6.525], [5.835, 10.629, 1.022], [6.03, 2.344, 0.889], [9.168, 9.963, 10.076], [10.441, 3.225, 8.767], [2.47, 7.434, 7.968], [9.01, 8.852, 2.189], [8.968, 3.553, 4.321], [5.749, 7.734, 0.459], [3.706, 4.599, 4.353], [6.07, 4.611, 4.023], [6.95, 8.96, 9.051], [8.427, 0.635, 1.804], [4.501, 7.974, 2.577], [0.498, 5.761, 8.878], [10.778, 1.066, 3.517], [2.84, 7.085, 4.307], [7.752, 5.767, 5.683], [0.45, 7.964, 10.18], [0.242, 7.802, 6.477], [2.705, 9.569, 5.234], [6.959, 0.084, 6.949], [2.557, 8.959, 0.855], [3.948, 10.405, 2.76], [4.549, 4.44, 10.358], [0.155, 10.067, 1.284], [8.678, 8.063, 4.889], [7.67, 4.353, 1.925], [1.741, 5.099, 6.073], [7.991, 3.704, 7.946], [0.332, 2.703, 5.922], [4.18, 8.879, 9.802], [1.363, 4.279, 0.322], [0.103, 9.136, 3.935], [8.358, 6.583, 8.403], [5.579, 6.281, 8.369], [5.687, 9.657, 4.762], [1.361, 3.707, 3.725], [3.535, 2.424, 5.862], [2.528, 6.463, 10.584], [7.106, 5.356, 10.511], [5.533, 2.752, 8.438], [10.371, 6.74, 1.406], [1.709, 9.998, 9.351], [8.427, 10.614, 4.416], [6.492, 2.42, 5.967], [3.514, 2.925, 1.557], [0.789, 1.591, 10.754], [1.695, 1.877, 7.85], [0.33, 10.753, 6.433], [5.092, 1.943, 3.508], [9.0, 1.184, 7.828], [2.936, 4.212, 8.097], [0.027, 6.258, 4.028]], "Ti": [[4.551, 1.394, 1.792], [10.769, 1.559, 7.283], [3.092, 4.554, 0.868], [9.464, 4.71, 8.448], [8.254, 10.296, 8.539], [7.871, 4.864, 3.902], [10.592, 2.808, 3.797], [7.321, 1.066, 0.386], [0.728, 6.108, 10.71], [6.189, 4.253, 0.818], [9.88, 8.691, 0.415], [6.106, 6.31, 6.332], [2.126, 3.158, 6.695], [4.062, 9.148, 4.065], [7.177, 2.094, 7.713], [2.526, 8.202, 9.666], [9.571, 10.61, 2.897], [0.939, 9.352, 5.547], [1.174, 6.374, 7.314], [9.716, 7.683, 3.423], [8.623, 5.88, 1.041]]}}, "structure_relaxed_by_dft": {"cubic_cell_side_angstrom": 10.797, "positions_angstrom": {"Nb": [[4.474, 6.016, 3.475], [5.065, 3.068, 4.991], [1.7, 5.563, 4.158], [6.574, 7.412, 9.757], [10.37, 2.962, 0.041], [8.936, 7.215, 6.67], [4.726, 9.065, 1.097], [4.723, 4.39, 8.458], [7.28, 9.67, 5.641], [1.671, 10.688, 0.095]], "O": [[10.315, 3.035, 1.892], [2.667, 5.68, 2.38], [8.435, 7.473, 10.746], [5.262, 6.926, 4.955], [8.909, 9.192, 7.14], [3.088, 0.886, 0.691], [6.894, 7.941, 6.636], [8.339, 6.403, 2.883], [5.13, 5.478, 1.764], [9.667, 4.937, 10.528], [9.994, 5.566, 6.824], [7.092, 0.79, 9.389], [8.561, 2.485, 10.68], [5.193, 4.617, 6.545], [5.681, 10.733, 0.949], [5.996, 2.382, 0.926], [9.362, 9.921, 9.947], [10.435, 3.278, 8.719], [2.539, 7.364, 8.0], [9.061, 8.865, 2.132], [8.998, 3.592, 4.253], [6.201, 7.903, 0.821], [3.672, 4.579, 4.405], [6.047, 4.554, 3.983], [7.021, 8.975, 9.048], [8.441, 0.587, 1.704], [4.501, 7.943, 2.689], [0.444, 5.819, 8.876], [10.732, 1.027, 3.597], [2.827, 7.11, 4.374], [7.741, 5.752, 5.653], [0.6, 7.994, 10.221], [0.225, 7.841, 6.526], [2.599, 9.642, 5.243], [6.931, 0.095, 6.962], [2.815, 9.023, 0.729], [3.987, 10.369, 2.767], [4.535, 4.465, 10.384], [0.279, 10.015, 1.249], [8.627, 8.045, 4.866], [7.684, 4.37, 1.886], [1.706, 5.117, 6.091], [7.965, 3.727, 7.942], [0.344, 2.736, 5.942], [4.57, 8.287, 9.935], [1.321, 4.244, 0.301], [10.796, 9.191, 3.982], [8.29, 6.597, 8.356], [5.588, 6.243, 8.382], [5.578, 9.612, 4.859], [1.317, 3.756, 3.69], [3.53, 2.41, 5.896], [2.535, 6.403, 10.638], [7.044, 5.454, 10.542], [5.547, 2.738, 8.487], [10.382, 6.745, 1.374], [2.096, 9.903, 9.267], [8.311, 10.589, 4.354], [6.501, 2.418, 5.968], [3.631, 3.105, 1.669], [0.52, 1.393, 10.453], [1.701, 1.898, 7.876], [0.268, 0.015, 6.507], [5.058, 1.898, 3.544], [8.982, 1.22, 7.817], [2.935, 4.232, 8.124], [0.024, 6.325, 4.049]], "Ti": [[4.507, 1.405, 1.83], [10.767, 1.649, 7.33], [3.057, 4.595, 0.875], [9.397, 4.76, 8.422], [8.329, 10.317, 8.521], [7.857, 4.872, 3.848], [10.594, 2.799, 3.741], [7.327, 1.169, 0.371], [0.699, 6.106, 10.702], [6.145, 4.298, 0.843], [9.959, 8.682, 0.376], [6.12, 6.266, 6.389], [2.133, 3.18, 6.72], [3.965, 9.158, 4.119], [7.159, 2.081, 7.718], [2.72, 8.119, 9.7], [9.52, 10.611, 2.936], [0.845, 9.428, 5.594], [1.173, 6.413, 7.326], [9.697, 7.696, 3.409], [8.598, 5.914, 0.977]]}}, "run_times": ["melt and quench on the learned potential PET-MAD-S 1.6 (with VASP's single points, to correct its pressure), 6 runs (98 to 102 atoms): 5,033 to 8,087 s each on 4 vCPUs (AMD EPYC).", "r²SCAN+rVV10 relaxation in VASP, 6 runs (98 to 102 atoms): 756 to 7,701 s each on 16 vCPUs (AMD EPYC).", "r²SCAN response to a field in VASP, 4 runs (98 to 102 atoms): 1,567 to 8,164 s each on 16 vCPUs (AMD EPYC, Intel Xeon).", "r²SCAN+rVV10 force constants in VASP, 4 runs (98 to 102 atoms): 1,047 to 1,308 s each on 16 vCPUs (AMD EPYC).", "r²SCAN+rVV10 elastic constants in VASP, 6 runs (98 to 102 atoms): 1,153 to 2,201 s each on 16 vCPUs (AMD EPYC, Intel Xeon).", "HSE06 levels in VASP, 4 runs (98 to 102 atoms): 237 to 307 s each on 16 vCPUs (AMD EPYC, Intel Xeon).", "r²SCAN optical spectrum in VASP, 4 runs (98 to 102 atoms): 541 to 1,094 s each on 16 vCPUs (AMD EPYC, Intel Xeon)."]}